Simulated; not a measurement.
{"formula": "Cs3Ac2NpS6", "space_group": "C2/m", "property": "magnetic ordering temperature, exchange couplings and magnons", "method": {"name": "r²SCAN+rVV10 fit to collinear orders' energies, with a classical Monte Carlo", "program": "The DFT code and UppASD 6.0.2", "known_error": "Our tests had too few crystals with such spins to give its error."}, "notes": ["These values belong to the calculated collinear order, which may well not be the real one, and another order would have others.", "The couplings are from the energies of collinear orders, with the relaxed crystal held. 10 runs were made, in cells of up to 24 atoms. The k-meshes have 12 to 18 points.", "The Curie–Weiss temperature is much rougher than an ordering temperature, and can have the wrong sign where couplings compete.", "With the same couplings, quantum spins S would have mean-field and Curie–Weiss temperatures (S + 1)/S times as large as these classical ones.", "The remaining notes are on the crystal's structure and ground state.", "A partly filled 5f shell has several states in r²SCAN, and a calculation can end in one that is up to 0.1 eV per atom above the lowest, with another gap and another ranking of the magnetic orders.", "The ground state's moments on neptunium are the spins alone, without the orbital moments that spin–orbit coupling brings. The real moments on neptunium, and their order, may be quite different, or they may vanish.", "r²SCAN puts the filled 5f levels of neptunium too high and the empty ones too low, so the real gap may be much wider than r²SCAN's.", "With spin–orbit coupling a gap in r²SCAN+rVV10 is usually too narrow, so it needn't be nearer the real one than the gap without.", "r²SCAN+rVV10 can choose the wrong magnetic order, or give one to a crystal that really has none."], "caution": "Some of these results are doubtful; see the notes after them.", "values": {"neel_temperature_K": null}, "structure": {"cell": {"a": 7.564, "b": 13.099, "c": 8.432, "beta": 107.4}, "sites": [["Cs", "2a", 0, 0, 0], ["Cs", "4g", 0, 0.3317, 0], ["Ac", "4h", 0, 0.1665, 0.5], ["Np", "2d", 0, 0.5, 0.5], ["S", "4i", 0.2442, 0, 0.692], ["S", "8j", 0.2236, 0.34, 0.691]], "relaxed_in": "r²SCAN+rVV10", "starting_structure": "a calculated one from the Alexandria database"}, "ground_state": {"method": "r²SCAN+rVV10", "program": "dft", "energy_above_hull_meV_per_atom": 7, "magnetic_order": "antiferromagnetic"}, "notes_on_the_results": {"notes": ["Because of the f moments of Np, none of the figures below is given as a value.", "They are fitted to E = −Σ J e·e over pairs of unit vectors, so a positive J favours parallel spins. There are 3 couplings, out to 8.4 Å, which take in those of longer bonds. Of the couplings, 1 is too small to tell from none, and taken as none. The fit misses the energies by 0.01 meV per spin, where those energies span 0.56 meV per spin. The spins are Np 4.0 μB, by the orders' net moments. Spin–orbit coupling is left out, and the functional describes the f moments of Np badly, so what follows may be far from the truth.", "The chief couplings in meV, each with the first atom's number of such neighbours and how their spins lie: Np–Np −0.14 (6 at 7.56 Å, 67% opposed).", "All of one atom's couplings add up to: Np +0.28 meV. In such a sum each counts as positive where it favours this order. In the model, parallel spins lie 0.55 meV per spin above this order, with the structure held.", "Cooled in UppASD, the model ends in a spiral or canted state, 0.07 meV per spin below this order. That gain is 33.2% of the cooled state's energy. In that state the Np–Np pairs at 7.56 Å that are parallel in this order have a mean cosine of −0.50, and the Np–Np pairs at 7.56 Å that are opposed in this order have a mean cosine of −0.50.", "In a classical Monte Carlo (UppASD) the cooled state orders at 0.49 K, against 1.6 K in mean field. That state isn't the collinear order that was calculated. In one direction its order has next to no stiffness, since its layers or chains are hardly coupled or since couplings cancel, and a lone layer or chain of such spins never quite orders. So the Monte Carlo's figure is only an estimate: the temperature at which the order spreads across the finite sample that was simulated, or across one of its layers. Whether and where the real crystal orders would depend on its anisotropy and on quantum fluctuations, which are left out. The Curie–Weiss temperature is −3.2 K for these classical spins.", "The remaining notes are on the crystal's structure and ground state.", "The spins lie 7.6 Å or more apart and hardly couple, so they would be paramagnetic at all but the lowest temperatures."]}, "run_times": {"this_property": ["r²SCAN+rVV10 single point, 10 runs (24 atoms, spin-polarised): from 4.0 min to 11 min (both of those: 12 k-points) on 16 vCPUs, summing to 75 min.", "UppASD, classical Heisenberg Monte Carlo temperature scan with the model's ground state (2 spins and 6 couplings per cell, supercells of some thousands of spins): 42 s on 16 vCPUs (Intel Xeon).", "Together these used 20 vCPU-hours."]}}